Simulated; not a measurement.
{"material": "amorphous Mg₀.₉La₀.₁O₀.₆₄N₀.₂₇ on Si", "family": "amorphous insulators on silicon, germanium and other cubic channels", "design": {"channel": "Si", "host": "Mg", "guest": "La", "share": 0.1, "nitrogen": 0.3}, "what": "one periodic stack of amorphous Mg₀.₉La₀.₁O₀.₆₄N₀.₂₇ and Si(001), with two interfaces", "formula": "La8Mg71N26O60Si88", "method": "A stack is periodic, with two abrupt interfaces on Si(001), and has no native oxide, interlayer, hydrogen or fixed charge. The insulator has just enough extra anions to take the electrons of the faces' cut bonds. The insulator was melted and quenched between the faces by the learned potential PET-MAD, with every mass set to 25 u, under restraints that keep the channel whole, its back bonds free of anions, the anions apart and the film unpolarised. Then r²SCAN relaxed it for up to about eight steps at one k-point, with the channel's inner planes held, and lined up the two sides by the potentials at their atoms. The insulator's edges are medians over 6 cells of the glass alone, which PET-MAD quenched and r²SCAN relaxed. They are from PBE0 with 1/ε∞ of exact exchange, in one snapshot of PET-MAD's zero-point and 300 K vibrations. The channel's edges are HSE06's at r²SCAN's lattice, with the valence edge raised as spin–orbit coupling raises r²SCAN's. The code is our DFT code, but for the channel's lattice and spin–orbit shift and the glass's ε∞, which are VASP's.", "check_against_measurements": {"summary": "This method failed its check, against internal photoemission from one group on 12 channels and photoemission from seven groups on silicon. Between channels, a change in the insulator's conduction edge over the channel's valence edge was 0.68 eV off (root mean square), where 0.5 was allowed and predicting no change gives 0.70. A change of insulator was 0.69 eV off for electrons, against 0.64, and 0.87 for holes, against 0.92. Without silica, both were about twice as far off as predicting no change. Against internal photoemission, the conduction edges of insulators other than silica lay 0.5 eV too low on silicon, on average, and 0.5 eV too high on germanium. Barriers for holes were 0.7 eV too high on average, and Al₂O₃'s and HfO₂'s on silicon 0.9 to 2.3 eV too high. Nine of the alloy channels weren't compared, SiGe among them. The channel's gap, which the barrier for electrons subtracts, is unchecked, as are the density, the permittivity and the bonds.", "properties": {}}, "caveats": ["The potential feels no long-range field, and it sets where the ions near the interface end up, and so the interface's dipole. Melting eight pairs again in r²SCAN moved their mean barriers by up to 0.7 eV, and the standard errors leave that out.", "A stack has a gap if r²SCAN gives it over 0.3 eV at its one k-point. The others are averaged in, and the mean is unsound if they are the majority.", "By our own rule, a cell is partly crystallised if its cations' strongest Bragg peak is over half a perfect crystal's. Glassy ones have 0.15 to 0.4 of it, and some lie between.", "The hybrid's gaps of these glasses can miss those of real films by about 2 eV either way. Silica's is 9.9 eV against a measured 8.9 (Afanas'ev and Stesmans, 2000)."], "against_photoemission": "This very pair wasn't compared. In the check's MgO on Si, the insulator's conduction edge over the channel's valence edge is 0.80 eV below one group's measured value, and the barrier for holes is 0.31 eV above what follows from that group's gap of the insulator. Nitrogen moves the valence edge, and this design may miss by another amount.", "this_stack": {"electron_barrier_ev": 0.166, "hole_barrier_ev": 1.915, "r2scan_gap_at_one_k_point_ev": 1.184}, "mean_of_all_stacks": {"electron_barrier_ev": 0.457, "hole_barrier_ev": 1.623, "percent_with_a_gap": 80.0}, "partly_crystallised": false, "strongest_bragg_peak_of_the_cations": 0.217, "mean_atom_of_the_channel_faces": {"bonds_to_insulator_anions": 2.0, "bonds_to_insulator_cations": 0.312, "bonds_along_the_face": 0.0, "share_with_under_four_bonds": 0.0}, "largest_force_left_ev_angstrom": 0.084, "quench_ps": 13.8, "structure_from_learned_potential": {"lattice_angstrom": [[10.88, 0.0, 0.0], [0.0, 10.88, 0.0], [0.0, 0.0, 33.735]], "sites_fractional": [["Si", 0.9761, 0.9765, 0.3979], ["Si", 0.2701, 0.2793, 0.3976], ["Si", 0.9687, 0.4853, 0.4111], ["Si", 0.2681, 0.7701, 0.4048], ["Si", 0.4769, 0.9876, 0.4029], ["Si", 0.7733, 0.2629, 0.3987], ["Si", 0.4842, 0.4916, 0.4022], ["Si", 0.7689, 0.7723, 0.413], ["Si", 0.1185, 0.3904, 0.3652], ["Si", 0.3727, 0.1263, 0.3606], ["Si", 0.1221, 0.8657, 0.3626], ["Si", 0.3746, 0.6306, 0.3629], ["Si", 0.6268, 0.3787, 0.3635], ["Si", 0.8728, 0.1194, 0.3586], ["Si", 0.6254, 0.8722, 0.3674], ["Si", 0.8693, 0.6291, 0.3684], ["Si", 0.0035, 0.2532, 0.3231], ["Si", 0.2455, 0.9979, 0.3225], ["Si", 0.9958, 0.7428, 0.3236], ["Si", 0.2492, 0.5036, 0.323], ["Si", 0.5025, 0.2517, 0.3224], ["Si", 0.7431, 0.9942, 0.3224], ["Si", 0.5038, 0.7521, 0.3235], ["Si", 0.7512, 0.505, 0.3239], ["Si", 0.125, 0.125, 0.2822], ["Si", 0.375, 0.375, 0.2822], ["Si", 0.125, 0.625, 0.2822], ["Si", 0.375, 0.875, 0.2822], ["Si", 0.625, 0.125, 0.2822], ["Si", 0.875, 0.375, 0.2822], ["Si", 0.625, 0.625, 0.2822], ["Si", 0.875, 0.875, 0.2822], ["Si", 0.0, 0.0, 0.2419], ["Si", 0.25, 0.25, 0.2419], ["Si", 0.0, 0.5, 0.2419], ["Si", 0.25, 0.75, 0.2419], ["Si", 0.5, 0.0, 0.2419], ["Si", 0.75, 0.25, 0.2419], ["Si", 0.5, 0.5, 0.2419], ["Si", 0.75, 0.75, 0.2419], ["Si", 0.125, 0.375, 0.2016], ["Si", 0.375, 0.125, 0.2016], ["Si", 0.125, 0.875, 0.2016], ["Si", 0.375, 0.625, 0.2016], ["Si", 0.625, 0.375, 0.2016], ["Si", 0.875, 0.125, 0.2016], ["Si", 0.625, 0.875, 0.2016], ["Si", 0.875, 0.625, 0.2016], ["Si", 0.0, 0.25, 0.1613], ["Si", 0.25, 0.0, 0.1613], ["Si", 0.0, 0.75, 0.1613], ["Si", 0.25, 0.5, 0.1613], ["Si", 0.5, 0.25, 0.1613], ["Si", 0.75, 0.0, 0.1613], ["Si", 0.5, 0.75, 0.1613], ["Si", 0.75, 0.5, 0.1613], ["Si", 0.125, 0.125, 0.1209], ["Si", 0.375, 0.375, 0.1209], ["Si", 0.125, 0.625, 0.1209], ["Si", 0.375, 0.875, 0.1209], ["Si", 0.625, 0.125, 0.1209], ["Si", 0.875, 0.375, 0.1209], ["Si", 0.625, 0.625, 0.1209], ["Si", 0.875, 0.875, 0.1209], ["Si", 0.9916, 0.0049, 0.0802], ["Si", 0.2515, 0.248, 0.0796], ["Si", 0.9979, 0.4966, 0.0805], ["Si", 0.2499, 0.7535, 0.0818], ["Si", 0.5032, 0.0036, 0.0769], ["Si", 0.7414, 0.2589, 0.0786], ["Si", 0.4968, 0.504, 0.0808], ["Si", 0.7563, 0.7502, 0.0795], ["Si", 0.1241, 0.3739, 0.0405], ["Si", 0.376, 0.1319, 0.0344], ["Si", 0.1161, 0.8702, 0.043], ["Si", 0.3819, 0.6394, 0.0413], ["Si", 0.605, 0.379, 0.0366], ["Si", 0.8744, 0.1415, 0.0389], ["Si", 0.644, 0.8832, 0.0376], ["Si", 0.8814, 0.6231, 0.0382], ["Si", 0.0245, 0.2347, 0.9951], ["Si", 0.2232, 0.0087, 0.0035], ["Si", 0.0404, 0.7135, 0.9979], ["Si", 0.2468, 0.5116, 0.0058], ["Si", 0.443, 0.2959, 0.9876], ["Si", 0.769, 0.0135, 0.9943], ["Si", 0.5288, 0.7518, 0.9977], ["Si", 0.7192, 0.5304, 0.0025], ["O", 0.0728, 0.5065, 0.5696], ["Mg", 0.8135, 0.7207, 0.8203], ["O", 0.5247, 0.7372, 0.7257], ["N", 0.6838, 0.7261, 0.8674], ["Mg", 0.5591, 0.6823, 0.914], ["Mg", 0.3951, 0.3005, 0.6202], ["Mg", 0.8736, 0.45, 0.5664], ["N", 0.4812, 0.81, 0.9533], ["O", 0.9919, 0.8667, 0.5109], ["Mg", 0.8889, 0.4267, 0.9268], ["O", 0.3803, 0.3794, 0.4099], ["O", 0.5709, 0.9606, 0.8018], ["Mg", 0.0649, 0.9591, 0.9427], ["Mg", 0.3762, 0.9135, 0.4783], ["Mg", 0.1003, 0.2618, 0.9054], ["Mg", 0.751, 0.589, 0.6597], ["N", 0.1598, 0.6215, 0.98], ["O", 0.242, 0.2418, 0.444], ["Mg", 0.7431, 0.0296, 0.8219], ["Mg", 0.2286, 0.0403, 0.7871], ["N", 0.4741, 0.449, 0.6505], ["Mg", 0.9655, 0.4672, 0.6817], ["La", 0.2643, 0.8902, 0.878], ["Mg", 0.7238, 0.8706, 0.6168], ["Mg", 0.6931, 0.6609, 0.5722], ["La", 0.1009, 0.6404, 0.5003], ["Mg", 0.4894, 0.5906, 0.6139], ["La", 0.2772, 0.5693, 0.6839], ["O", 0.1452, 0.2517, 0.7713], ["O", 0.4999, 0.5318, 0.4484], ["Mg", 0.2989, 0.7473, 0.9588], ["Mg", 0.612, 0.4002, 0.9323], ["Mg", 0.4766, 0.3311, 0.6971], ["Mg", 0.3834, 0.5312, 0.8427], ["O", 0.468, 0.0493, 0.8888], ["O", 0.9769, 0.5388, 0.8919], ["Mg", 0.3667, 0.8135, 0.7542], ["Mg", 0.0318, 0.6556, 0.7443], ["O", 0.7555, 0.4704, 0.9604], ["O", 0.0779, 0.5991, 0.6564], ["Mg", 0.9858, 0.2045, 0.7904], ["O", 0.4814, 0.7938, 0.5009], ["O", 0.2574, 0.3284, 0.8881], ["O", 0.1459, 0.7888, 0.5749], ["O", 0.7452, 0.2285, 0.4443], ["Mg", 0.5756, 0.1128, 0.6339], ["O", 0.0189, 0.2559, 0.849], ["N", 0.9643, 0.5137, 0.4603], ["Mg", 0.5679, 0.7951, 0.8248], ["O", 0.708, 0.8401, 0.5589], ["Mg", 0.6336, 0.3907, 0.6169], ["N", 0.2397, 0.2755, 0.5804], ["Mg", 0.0412, 0.6556, 0.6018], ["O", 0.1696, 0.0905, 0.8979], ["La", 0.6659, 0.4987, 0.8481], ["Mg", 0.9525, 0.7461, 0.6741], ["O", 0.8688, 0.8877, 0.4196], ["Mg", 0.5104, 0.9961, 0.9452], ["O", 0.8907, 0.3544, 0.4075], ["O", 0.5591, 0.2537, 0.7449], ["O", 0.7665, 0.3928, 0.5162], ["N", 0.5033, 0.037, 0.4487], ["O", 0.3263, 0.3897, 0.7306], ["Mg", 0.3412, 0.1767, 0.9032], ["O", 0.7351, 0.7268, 0.4579], ["N", 0.4106, 0.1816, 0.6673], ["Mg", 0.1721, 0.4286, 0.7632], ["O", 0.6387, 0.7007, 0.6302], ["N", 0.4874, 0.2531, 0.9403], ["Mg", 0.0317, 0.8531, 0.82], ["Mg", 0.365, 0.0039, 0.6696], ["O", 0.0613, 0.0499, 0.5773], ["Mg", 0.2338, 0.6767, 0.7977], ["Mg", 0.6454, 0.8609, 0.5033], ["Mg", 0.8303, 0.2552, 0.8524], ["N", 0.2823, 0.5273, 0.5046], ["Mg", 0.0801, 0.6684, 0.9158], ["O", 0.8881, 0.9914, 0.9634], ["Mg", 0.2745, 0.8239, 0.6126], ["N", 0.819, 0.075, 0.8783], ["N", 0.3206, 0.9887, 0.7328], ["N", 0.848, 0.6362, 0.7099], ["O", 0.8475, 0.8842, 0.807], ["N", 0.2125, 0.7081, 0.7351], ["Mg", 0.6264, 0.1711, 0.8938], ["O", 0.6976, 0.6414, 0.7838], ["O", 0.9868, 0.9054, 0.7084], ["Mg", 0.1666, 0.132, 0.6194], ["Mg", 0.4885, 0.0917, 0.8314], ["O", 0.5862, 0.5164, 0.5706], ["La", 0.5555, 0.0359, 0.7325], ["O", 0.2453, 0.7304, 0.4508], ["Mg", 0.072, 0.202, 0.5487], ["O", 0.2549, 0.7026, 0.9037], ["O", 0.9377, 0.2796, 0.5794], ["O", 0.0335, 0.036, 0.437], ["O", 0.3428, 0.177, 0.8138], ["N", 0.7731, 0.0798, 0.6319], ["Mg", 0.2049, 0.2987, 0.8319], ["Mg", 0.1311, 0.1309, 0.4711], ["Mg", 0.5197, 0.7735, 0.6683], ["N", 0.2137, 0.4952, 0.8173], ["Mg", 0.6969, 0.2648, 0.782], ["Mg", 0.3771, 0.1508, 0.4683], ["O", 0.5058, 0.4573, 0.8027], ["N", 0.3393, 0.4129, 0.9797], ["Mg", 0.8012, 0.5724, 0.4884], ["Mg", 0.5899, 0.3691, 0.5352], ["Mg", 0.8463, 0.9876, 0.6792], ["Mg", 0.909, 0.9972, 0.4802], ["Mg", 0.8429, 0.1527, 0.9334], ["O", 0.2416, 0.9271, 0.9618], ["O", 0.0471, 0.0318, 0.8001], ["Mg", 0.5241, 0.603, 0.7683], ["O", 0.6344, 0.1988, 0.8337], ["O", 0.8151, 0.3871, 0.8036], ["O", 0.119, 0.1105, 0.9867], ["Mg", 0.8954, 0.9727, 0.759], ["Mg", 0.3721, 0.4045, 0.4715], ["O", 0.7412, 0.9304, 0.723], ["O", 0.0187, 0.4737, 0.7383], ["Mg", 0.0153, 0.0621, 0.8612], ["O", 0.9778, 0.6593, 0.8023], ["O", 0.7395, 0.0243, 0.5013], ["Mg", 0.1688, 0.888, 0.7069], ["N", 0.5034, 0.5131, 0.8938], ["O", 0.3757, 0.7078, 0.6387], ["Mg", 0.1387, 0.9392, 0.5372], ["N", 0.0357, 0.8729, 0.8817], ["N", 0.5618, 0.2299, 0.5817], ["La", 0.2118, 0.2031, 0.7068], ["O", 0.9911, 0.7736, 0.956], ["Mg", 0.422, 0.316, 0.7796], ["O", 0.2194, 0.8568, 0.8121], ["O", 0.821, 0.1346, 0.7768], ["O", 0.4728, 0.2717, 0.4984], ["Mg", 0.0399, 0.5238, 0.8389], ["N", 0.9054, 0.798, 0.6185], ["Mg", 0.8813, 0.3202, 0.4761], ["O", 0.421, 0.7034, 0.8049], ["Mg", 0.8859, 0.8041, 0.5534], ["La", 0.8302, 0.8642, 0.9035], ["O", 0.6248, 0.6392, 0.9843], ["O", 0.7442, 0.3295, 0.8977], ["O", 0.534, 0.9462, 0.6578], ["Mg", 0.7176, 0.7525, 0.7351], ["N", 0.2696, 0.0512, 0.5074], ["N", 0.9757, 0.2763, 0.9494], ["Mg", 0.2357, 0.4401, 0.552], ["Mg", 0.6309, 0.1359, 0.473], ["La", 0.7787, 0.1338, 0.5629], ["N", 0.2008, 0.9592, 0.6471], ["O", 0.6745, 0.0658, 0.9589], ["Mg", 0.0459, 0.9166, 0.6139], ["Mg", 0.3611, 0.4284, 0.9211], ["N", 0.8143, 0.4332, 0.6344], ["N", 0.0666, 0.2722, 0.6598], ["O", 0.3653, 0.8842, 0.4124], ["Mg", 0.8481, 0.5195, 0.7626], ["O", 0.9821, 0.1833, 0.4991], ["Mg", 0.404, 0.6499, 0.4823], ["Mg", 0.8842, 0.2516, 0.6382], ["O", 0.8504, 0.6257, 0.543], ["Mg", 0.0829, 0.3708, 0.6093], ["Mg", 0.3828, 0.1827, 0.5472]]}, "structure_after_r2scan": {"lattice_angstrom": [[10.88, 0.0, 0.0], [0.0, 10.88, 0.0], [0.0, 0.0, 33.735]], "sites_fractional": [["Si", 0.977, 0.9723, 0.3983], ["Si", 0.2708, 0.2784, 0.3977], ["Si", 0.9718, 0.4833, 0.412], ["Si", 0.2679, 0.769, 0.4044], ["Si", 0.4731, 0.9877, 0.4013], ["Si", 0.7749, 0.2624, 0.3995], ["Si", 0.4831, 0.4911, 0.4024], ["Si", 0.7687, 0.7679, 0.4139], ["Si", 0.1189, 0.3887, 0.3656], ["Si", 0.371, 0.1265, 0.3599], ["Si", 0.121, 0.8632, 0.3623], ["Si", 0.3747, 0.6296, 0.3627], ["Si", 0.6274, 0.3779, 0.3645], ["Si", 0.874, 0.1187, 0.3596], ["Si", 0.6243, 0.8707, 0.3682], ["Si", 0.8709, 0.6264, 0.3693], ["Si", 0.0032, 0.2527, 0.3231], ["Si", 0.2441, 0.9969, 0.3222], ["Si", 0.9945, 0.7415, 0.3232], ["Si", 0.2489, 0.5024, 0.3229], ["Si", 0.5027, 0.252, 0.3224], ["Si", 0.7439, 0.9934, 0.3228], ["Si", 0.5036, 0.7516, 0.3233], ["Si", 0.7511, 0.5041, 0.3241], ["Si", 0.125, 0.125, 0.2822], ["Si", 0.375, 0.375, 0.2822], ["Si", 0.125, 0.625, 0.2822], ["Si", 0.375, 0.875, 0.2822], ["Si", 0.625, 0.125, 0.2822], ["Si", 0.875, 0.375, 0.2822], ["Si", 0.625, 0.625, 0.2822], ["Si", 0.875, 0.875, 0.2822], ["Si", 0.0, 0.0, 0.2419], ["Si", 0.25, 0.25, 0.2419], ["Si", 0.0, 0.5, 0.2419], ["Si", 0.25, 0.75, 0.2419], ["Si", 0.5, 0.0, 0.2419], ["Si", 0.75, 0.25, 0.2419], ["Si", 0.5, 0.5, 0.2419], ["Si", 0.75, 0.75, 0.2419], ["Si", 0.125, 0.375, 0.2016], ["Si", 0.375, 0.125, 0.2016], ["Si", 0.125, 0.875, 0.2016], ["Si", 0.375, 0.625, 0.2016], ["Si", 0.625, 0.375, 0.2016], ["Si", 0.875, 0.125, 0.2016], ["Si", 0.625, 0.875, 0.2016], ["Si", 0.875, 0.625, 0.2016], ["Si", 0.0, 0.25, 0.1613], ["Si", 0.25, 0.0, 0.1613], ["Si", 0.0, 0.75, 0.1613], ["Si", 0.25, 0.5, 0.1613], ["Si", 0.5, 0.25, 0.1613], ["Si", 0.75, 0.0, 0.1613], ["Si", 0.5, 0.75, 0.1613], ["Si", 0.75, 0.5, 0.1613], ["Si", 0.125, 0.125, 0.1209], ["Si", 0.375, 0.375, 0.1209], ["Si", 0.125, 0.625, 0.1209], ["Si", 0.375, 0.875, 0.1209], ["Si", 0.625, 0.125, 0.1209], ["Si", 0.875, 0.375, 0.1209], ["Si", 0.625, 0.625, 0.1209], ["Si", 0.875, 0.875, 0.1209], ["Si", 0.9939, 0.0015, 0.0801], ["Si", 0.2511, 0.2476, 0.0805], ["Si", 1.0, 0.4949, 0.0803], ["Si", 0.2531, 0.7502, 0.082], ["Si", 0.506, 0.0012, 0.0778], ["Si", 0.744, 0.2558, 0.0791], ["Si", 0.5018, 0.4993, 0.0812], ["Si", 0.7586, 0.7473, 0.0793], ["Si", 0.1245, 0.3697, 0.0403], ["Si", 0.3807, 0.1325, 0.0371], ["Si", 0.1205, 0.8671, 0.043], ["Si", 0.3844, 0.6319, 0.0426], ["Si", 0.6104, 0.3728, 0.0365], ["Si", 0.8737, 0.1366, 0.0391], ["Si", 0.6413, 0.8765, 0.0377], ["Si", 0.8863, 0.622, 0.0372], ["Si", 0.0255, 0.2259, 0.9961], ["Si", 0.2345, 0.0081, 0.0064], ["Si", 0.0502, 0.7111, 0.9974], ["Si", 0.2529, 0.5044, 0.0067], ["Si", 0.4464, 0.2886, 0.9896], ["Si", 0.7656, 0.0078, 0.995], ["Si", 0.5296, 0.7363, 0.9991], ["Si", 0.7276, 0.5209, 0.0026], ["O", 0.0787, 0.4912, 0.5728], ["Mg", 0.836, 0.7059, 0.8273], ["O", 0.5369, 0.7301, 0.7306], ["N", 0.6914, 0.7098, 0.8709], ["Mg", 0.5586, 0.6609, 0.9141], ["Mg", 0.408, 0.2926, 0.6189], ["Mg", 0.8879, 0.4367, 0.5668], ["N", 0.4823, 0.7848, 0.9536], ["O", 0.001, 0.8566, 0.5142], ["Mg", 0.8952, 0.4107, 0.9272], ["O", 0.3801, 0.3787, 0.4112], ["O", 0.5758, 0.9364, 0.8034], ["Mg", 0.0701, 0.9628, 0.9492], ["Mg", 0.3815, 0.9193, 0.4772], ["Mg", 0.0929, 0.2302, 0.904], ["Mg", 0.74, 0.5605, 0.6675], ["N", 0.1671, 0.6166, 0.9825], ["O", 0.2416, 0.2385, 0.4438], ["Mg", 0.749, 0.9976, 0.8205], ["Mg", 0.2308, 0.03, 0.7837], ["N", 0.4948, 0.4327, 0.6532], ["Mg", 0.971, 0.448, 0.6808], ["La", 0.257, 0.8747, 0.873], ["Mg", 0.7051, 0.8588, 0.6185], ["Mg", 0.7119, 0.6402, 0.5785], ["La", 0.103, 0.6391, 0.5013], ["Mg", 0.5001, 0.5768, 0.6166], ["La", 0.2771, 0.5472, 0.6846], ["O", 0.1508, 0.2202, 0.7714], ["O", 0.4979, 0.5355, 0.4483], ["Mg", 0.2976, 0.742, 0.9582], ["Mg", 0.6167, 0.3815, 0.9342], ["Mg", 0.4793, 0.3067, 0.697], ["Mg", 0.3967, 0.5083, 0.8404], ["O", 0.462, 0.0283, 0.891], ["O", 0.9736, 0.5232, 0.8898], ["Mg", 0.3698, 0.7968, 0.7579], ["Mg", 0.0394, 0.6295, 0.7414], ["O", 0.761, 0.4647, 0.9592], ["O", 0.0762, 0.5953, 0.6585], ["Mg", 0.989, 0.1823, 0.7914], ["O", 0.4809, 0.797, 0.5005], ["O", 0.2557, 0.2887, 0.8911], ["O", 0.1497, 0.7737, 0.5772], ["O", 0.7481, 0.2223, 0.4452], ["Mg", 0.579, 0.1024, 0.6327], ["O", 0.018, 0.2293, 0.8489], ["N", 0.9686, 0.5093, 0.4616], ["Mg", 0.5836, 0.7653, 0.8238], ["O", 0.7057, 0.8159, 0.5613], ["Mg", 0.644, 0.3772, 0.616], ["N", 0.2487, 0.2679, 0.581], ["Mg", 0.0396, 0.642, 0.6025], ["O", 0.1458, 0.0521, 0.9006], ["La", 0.6758, 0.48, 0.8492], ["Mg", 0.9468, 0.7295, 0.6747], ["O", 0.8666, 0.8867, 0.4209], ["Mg", 0.5059, 0.967, 0.9466], ["O", 0.8917, 0.3527, 0.41], ["O", 0.5621, 0.2261, 0.7445], ["O", 0.7744, 0.389, 0.5176], ["N", 0.5017, 0.041, 0.4468], ["O", 0.3292, 0.3648, 0.7303], ["Mg", 0.3372, 0.1455, 0.9122], ["O", 0.7397, 0.721, 0.4596], ["N", 0.4085, 0.1653, 0.6633], ["Mg", 0.1768, 0.3982, 0.7636], ["O", 0.6462, 0.6822, 0.6347], ["N", 0.4863, 0.2391, 0.9423], ["Mg", 0.0369, 0.8267, 0.8104], ["Mg", 0.3763, 0.9859, 0.6699], ["O", 0.0822, 0.0378, 0.5783], ["Mg", 0.2395, 0.6458, 0.7969], ["Mg", 0.6514, 0.8359, 0.5057], ["Mg", 0.8246, 0.2258, 0.8522], ["N", 0.2843, 0.5338, 0.5073], ["Mg", 0.0684, 0.6711, 0.9078], ["O", 0.8882, 0.9859, 0.9657], ["Mg", 0.2824, 0.8013, 0.6141], ["N", 0.8203, 0.0458, 0.8778], ["N", 0.3315, 0.9674, 0.7322], ["N", 0.851, 0.6192, 0.7134], ["O", 0.8407, 0.8489, 0.7936], ["N", 0.2222, 0.6827, 0.7351], ["Mg", 0.6169, 0.1524, 0.8971], ["O", 0.7043, 0.6259, 0.7902], ["O", 0.9986, 0.8907, 0.7071], ["Mg", 0.2, 0.111, 0.6166], ["Mg", 0.4922, 0.0695, 0.833], ["O", 0.5938, 0.5067, 0.5722], ["La", 0.5673, 0.0098, 0.7333], ["O", 0.2441, 0.7273, 0.4503], ["Mg", 0.0784, 0.1868, 0.5485], ["O", 0.2478, 0.7028, 0.9035], ["O", 0.9453, 0.2649, 0.5795], ["O", 0.0412, 0.0222, 0.438], ["O", 0.3479, 0.1527, 0.8132], ["N", 0.7736, 0.0772, 0.6298], ["Mg", 0.2135, 0.2716, 0.8334], ["Mg", 0.1371, 0.1231, 0.4707], ["Mg", 0.528, 0.7564, 0.6726], ["N", 0.2225, 0.4646, 0.8181], ["Mg", 0.6957, 0.2473, 0.7833], ["Mg", 0.3863, 0.1606, 0.4689], ["O", 0.5189, 0.4321, 0.8008], ["N", 0.3448, 0.406, 0.9803], ["Mg", 0.8101, 0.5657, 0.4911], ["Mg", 0.5917, 0.3658, 0.5342], ["Mg", 0.8587, 0.9621, 0.6704], ["Mg", 0.921, 0.9793, 0.4811], ["Mg", 0.8396, 0.1415, 0.9317], ["O", 0.2666, 0.935, 0.964], ["O", 0.048, 0.0069, 0.7988], ["Mg", 0.538, 0.5847, 0.7685], ["O", 0.635, 0.1803, 0.8359], ["O", 0.8188, 0.3675, 0.8048], ["O", 0.1257, 0.1056, 0.9887], ["Mg", 0.8988, 0.9631, 0.7534], ["Mg", 0.3676, 0.4124, 0.4721], ["O", 0.7516, 0.918, 0.7167], ["O", 0.028, 0.4491, 0.7376], ["Mg", 0.0039, 0.0235, 0.8595], ["O", 0.9866, 0.6293, 0.8001], ["O", 0.7507, 0.9961, 0.5016], ["Mg", 0.1801, 0.8652, 0.7053], ["N", 0.5064, 0.4896, 0.8932], ["O", 0.3826, 0.6883, 0.6421], ["Mg", 0.152, 0.9292, 0.538], ["N", 0.0117, 0.8256, 0.8712], ["N", 0.5674, 0.2231, 0.5811], ["La", 0.2095, 0.1837, 0.704], ["O", 0.0119, 0.778, 0.9548], ["Mg", 0.4261, 0.2926, 0.7789], ["O", 0.2277, 0.8321, 0.8074], ["O", 0.8216, 0.1151, 0.7787], ["O", 0.4551, 0.2872, 0.5023], ["Mg", 0.0456, 0.495, 0.8382], ["N", 0.9027, 0.8085, 0.6222], ["Mg", 0.8868, 0.3135, 0.4763], ["O", 0.4286, 0.6741, 0.8073], ["Mg", 0.8873, 0.8027, 0.5568], ["La", 0.8264, 0.8444, 0.909], ["O", 0.6307, 0.6284, 0.9866], ["O", 0.7491, 0.2985, 0.9012], ["O", 0.544, 0.927, 0.6545], ["Mg", 0.7448, 0.7491, 0.744], ["N", 0.2756, 0.0511, 0.5079], ["N", 0.9776, 0.2594, 0.9496], ["Mg", 0.2415, 0.4348, 0.5529], ["Mg", 0.6617, 0.0873, 0.4636], ["La", 0.7758, 0.13, 0.5617], ["N", 0.2144, 0.9413, 0.647], ["O", 0.6706, 0.0485, 0.9577], ["Mg", 0.0596, 0.9041, 0.6144], ["Mg", 0.3643, 0.3989, 0.9206], ["N", 0.8206, 0.4248, 0.6344], ["N", 0.0668, 0.2672, 0.6615], ["O", 0.3632, 0.8848, 0.4132], ["Mg", 0.8584, 0.5046, 0.7656], ["O", 0.9857, 0.1727, 0.4991], ["Mg", 0.4024, 0.6544, 0.4817], ["Mg", 0.8874, 0.2395, 0.6374], ["O", 0.8682, 0.6186, 0.5468], ["Mg", 0.0918, 0.3487, 0.6089], ["Mg", 0.386, 0.1805, 0.5463]]}, "definitions": "The barrier for holes is the channel's valence edge less the insulator's, and that for electrons is the insulator's conduction edge less the channel's. By our own rule, the glass's valence edge passes over one filled level for every 20 anions, which in oxides usually puts it 0.2 to 0.7 eV under the highest, and with nitrogen can put it further. Its conduction edge passes over up to as many empty levels that are spread over fewer than ten atoms.", "run_times": ["r²SCAN and HSE06 on the channel's crystal in our DFT code (8 atoms): 26 s on 16 vCPUs (Intel Xeon).", "melt, quench and vibrations of the glass with PET-MAD, 6 runs (132 atoms): 1,288 to 1,425 s each on 4 vCPUs (Intel Xeon).", "r²SCAN relaxation of the glass in our DFT code, 6 runs (132 atoms): 103 to 543 s each on 16 vCPUs (AMD EPYC).", "levels of the glass in our DFT code, once with HSE06 and twice with dielectric-dependent PBE0, 6 runs (132 atoms): 415 to 891 s each on 16 vCPUs (AMD EPYC, Intel Xeon).", "melt and quench of the insulator on the channel with PET-MAD, 10 runs (253 atoms): 790 to 1,354 s each on 16 vCPUs (AMD EPYC, Intel Xeon).", "r²SCAN relaxation of the stack in our DFT code, 10 runs (253 atoms): 148 to 351 s each on 16 vCPUs (AMD EPYC)."]}